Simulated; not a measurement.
{"formula": "Te2O3F2", "space_group": "P-1", "property": "point defect", "of": {"defect": "Nb on Te's site", "site": ["Te", "2i", 0.1189, 0.4026, 0.2151]}, "method": {"name": "r²SCAN+rVV10 supercell at one k-point, searched from several starting structures in PBEsol, relaxed in VASP, given its energies by single points in our DFT code, corrected for its size, and set against HSE06's band edges", "program": "VASP 6.6.1 for the supercells' structures, with our DFT code for their energies, our DFT code for the band edges and the permittivity, and pydefect 0.10.1 for the correction", "known_error": "Twenty donors' levels were 0.15 eV from measured ones on average, but the seven deeper than 0.1 eV were 0.4 off and the worst 1.4; formation energies were 0.5 eV off for Schottky and Frenkel pairs, nearly all in halides, and a like calculation of neutral oxygen vacancies was 0.8 eV off. All those tests but the oxygen vacancies' had VASP's energies for the supercells, and not our DFT code's. The cells weren't relaxed again in our DFT code, which would usually change the energies only slightly."}, "notes": ["Charges from +1 to −3 were calculated, in a supercell of 70 atoms whose images lie 9.9 Å apart. There, at one mean-value k-point, away from Γ, VASP relaxed 18 defect structures with PBEsol, and then, with r²SCAN+rVV10, the best at each charge that the defect held. A relaxation stops, often at its first step in the second functional, once it is predicted to gain under 4 meV more in the first or 8 meV in the second, and that gain is counted. One that runs out of steps may have up to 50 meV left. The size correction (after Kumagai and Oba) uses a static permittivity of 8 to 21 by axis. Of two sites it is on the one that is lowest at a charge of +1, by 0.00 eV in PBEsol. Its other charges were started only there, and on another site its levels may differ.", "Where Nb has a partly filled d or f shell, its levels are less sure, since r²SCAN misplaces such a shell.", "Each charge's spin was chosen at a k-point that splits degenerate levels, and in PBEsol unless another came close there, so a higher one may be the true one. Only the nearest neighbours are listed, so longer bonds may be left out. HSE06 often makes so wide a gap too narrow, by a few tenths of an eV or, in the widest, by over 2 eV, so levels may lie further from one edge or both than is given, and one just inside the true gap may be missed. The edges' error also passes into the formation energies of charged states, and of those with a shallow or localised carrier.", "The remaining notes are on the crystal's structure and ground state.", "The gap in r²SCAN+rVV10 is typically 20 to 30% too narrow, by our tests."], "caution": "Some of these results are doubtful; see the notes after them.", "structure": {"cell": {"a": 5.073, "b": 6.225, "c": 6.821, "alpha": 98.32, "beta": 110.6, "gamma": 92.58}, "sites": [["Te", "2i", 0.1189, 0.4026, 0.2151], ["Te", "2i", 0.364, 0.0279, 0.7552], ["O", "2i", 0.0104, 0.8726, 0.7044], ["O", "2i", 0.14, 0.6838, 0.0665], ["O", "2i", 0.3874, 0.1504, 0.0699], ["F", "2i", 0.1762, 0.4606, 0.708], ["F", "2i", 0.3897, 0.8019, 0.5224]], "relaxed_in": "r²SCAN+rVV10", "starting_structure": "a calculated one from the Materials Project"}, "values": {"host_band_gap_eV": 4.66, "stable_charges": null, "transition_levels": [{"charges": "+1/0", "above_valence_band_eV": null, "below_conduction_band_eV": null}, {"charges": "0/-1", "above_valence_band_eV": null, "below_conduction_band_eV": null}], "formation_energy_with_fermi_level_at_valence_band_top_eV": {"+1": -1.19, "0": null, "-1": 5.1}, "formation_energy_with_fermi_level_in_mid_gap_eV": null, "growth_for_these_energies": {"favours_the_defect": "most", "chemical_potentials_from_elements_at_0_K_eV": {"Nb": -6.08, "Te": 0.0}, "in_equilibrium_with": ["elemental Te", "solid NbOF₃ from our own calculations", "solid NbO₂F from our own calculations"]}, "unpaired_electrons": {"+1": 0, "0": 1, "-1": 0}}, "ground_state": {"method": "r²SCAN+rVV10", "program": "our DFT code", "energy_above_hull_meV_per_atom": 0, "magnetic_order": "none"}, "notes_on_the_results": {"notes": ["Aligned by the mean electrostatic potential, HSE06's valence-band top lies 0.54 eV below r²SCAN+rVV10's, and its conduction-band bottom 0.32 eV above r²SCAN+rVV10's, whose gap is 3.80 eV with the supercell's settings. These values leave out spin–orbit coupling, which narrows the ground state's gap by 0.06 eV. Unless it is said below, a deep level stays put while those edges move, so its depth changes by that edge's shift.", "The formation energies and levels are from single points in our DFT code with r²SCAN+rVV10, at the same k-point, on the structures that VASP relaxed: the perfect cell's and the defect's at charges of +1, 0, −1, −2 and −3, and also as the trapped electron distorts it. The elements' energies are our DFT code's too, as the chemical potentials are. The structures, the spins, the orbitals that decide which states count and the relaxation that follows a capture are VASP's. So are r²SCAN's own gap and band edges above.", "The charges' crossing (+1/−1) lies 3.14 eV above the valence-band top.", "At a charge of +1, it has 4 O at 1.81 to 2.17 Å and 2 F at 1.95 to 2.17 Å, where Te had 3 O at 1.89 to 2.16 Å and 1 F at 1.94 Å, and lies 0.3 Å off the site, and one F atom has moved 0.9 Å towards the defect's site. At a charge of −1, it has 4 O at 1.87 to 2.16 Å and 2 F at 1.92 to 1.97 Å, where Te had 3 O at 1.89 to 2.16 Å and 1 F at 1.94 Å, and lies 0.4 Å off the site, and one F atom has moved 2.0 Å towards the defect's site. At a charge of −3, it has 4 O at 1.89 to 2.14 Å and 2 F at 1.94 to 1.99 Å, where Te had 3 O at 1.89 to 2.16 Å and 1 F at 1.94 Å, and one F atom has moved 1.6 Å towards the defect's site. At a charge of 0 the defect has the localised electron. 80% of its orbital is on one Nb. The Nb's 4 bonds to O, of 1.81 to 2.17 Å, lengthen by between 0.03 and 0.11 Å, and its 2 bonds to F, of 1.95 to 2.17 Å, change by between −0.02 and +0.11 Å. Another bond of 2.44 Å, between one O and one Te, shortens by 0.33 Å.", "The following capture's numbers are only for information, and aren't settled, since the energy of one of its two charges isn't. At a charge of 0 the defect can capture a hole from the valence-band top, which frees 3.03 eV. The atoms then move, by 3.8 amu^½ Å in mass-weighted distance, and give 1.06 eV to phonons, so the emission peaks at 1.97 eV. Of that relaxation, 0.38 eV is the correction for the cell's size, mostly for the ions' polarisation beyond it. The motion and its forces are only those within the cell. By the forces that set off that motion, the phonons' mean energy is 61 meV, and so the Huang–Rhys factor is 17. That makes the band 0.60 eV wide at half its height in the cold, and 0.66 eV at 300 K. The two states' parabolas cross 0.92 eV up, which is the classical barrier to capture without light. Any error in HSE06's gap passes into these energies.", "At a charge of 0 the electron settles deeply on Nb, whose empty d levels r²SCAN may put far too low, so that charge's energy and levels aren't settled. At a charge of −3, but for the move of the conduction-band bottom to HSE06's, electrons are bound hardly more deeply than in the perfect crystal, if at all, and may lie on the host. So that charge isn't counted. That charge may be the lowest in mid-gap, so the energy there isn't settled. Whether a charge more negative than −1 is stable isn't known, since that turns on an energy that this method can't give.", "These numbers aren't settled, and are only for information. The charges that came out stable are +1, 0, −1 and −3. With the Fermi level at the valence-band top, the formation energy came out at 1.84 eV at a charge of 0, 9.09 eV at −2 and 12.94 eV at −3. A localised carrier's energy is from an orbital of the distorted cell without it, and moves with its band edge from r²SCAN to HSE06. Counted from the valence-band top, the runs put the level (+1/0) at 3.03 eV, the level (0/−1) at 3.26 eV and the level (−1/−3) at 3.92 eV. In mid-gap the formation energy came out at 1.14 eV.", "F₂ and O₂ are taken as no richer than at 1000 K and 1 bar, and all else is at 0 K. With the Fermi level less than 1.19 eV above the valence-band top its energy is below zero, so it would form until it had pushed the Fermi level back."]}, "run_times": {"this_property": ["Our DFT code, r²SCAN single point (14 atoms, 48 k-points): 10 s on 4 vCPUs (AMD EPYC).", "Our DFT code, r²SCAN single point (14 atoms, 210 k-points): 9 s on 16 vCPUs (AMD EPYC).", "Our DFT code, r²SCAN single point with band energies, 2 runs (14 atoms): 8 s (112 k-points, bands at 4 k-points) and 11 s (48 k-points, bands at 179 k-points) on 16 vCPUs (AMD EPYC).", "Our DFT code, r²SCAN single point with band energies, 2 runs (14 atoms, 48 k-points): 11 s (bands at 15 k-points) and 12 s (bands at 38 k-points) on 4 vCPUs (AMD EPYC).", "Our DFT code, HSE06 single point with band energies (14 atoms, 36 k-points, bands at 6 k-points): 83 s on 16 vCPUs (AMD EPYC).", "Our DFT code, r²SCAN DFPT Γ-point phonons, permittivity and Born charges with their ground state (14 atoms, 48 k-points, further k-points of its own for the field's response): 34 s on 16 vCPUs (AMD EPYC).", "pydefect, finite-size charge corrections, 28 runs: 2 to 5 s each on 4 vCPUs, summing to 74 s.", "Our DFT code, r²SCAN+rVV10 single point, 7 runs (70 atoms, 1 k-point): from 22 s to 44 s (spin-polarised) on 4 vCPUs (Intel Xeon), summing to 3.4 min.", "Our DFT code, r²SCAN+rVV10 single point with band energies, 2 runs (14 atoms, 112 k-points): 17 s (bands at 4 k-points) and 20 s (bands at 15 k-points) on 4 vCPUs (Intel Xeon).", "Its runs, timed or not, include those on the perfect crystal, and any on an element, but not those behind its hull of competing phases."]}}